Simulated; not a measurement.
{"formula": "Ru2I5Cl", "space_group": "Amm2", "property": "magnetic ground state among collinear orders", "method": {"name": "r²SCAN+rVV10", "program": "dft", "known_error": "On oxides and halides that come out as metals without a U in our tests, it told rightly whether a magnet has a net moment or is an antiferromagnet in 25 of 44, and gave moments to 32 of 38 that have no magnetic order. Its competing phases and elements may have used any of our builds. Put on one zero, their energies agreed within 0.13 meV per atom in nine of ten, but about one magnetic run in fifty ended in another state."}, "notes": ["The values leave out spin–orbit coupling.", "The ground state's two gaps alone don't show whether spin–orbit coupling has inverted the bands."], "caution": "Some of these results are doubtful; see the notes after them.", "values": {"magnetic_order": "none", "kind_of_order_is_decided_in_this_method": true, "net_moment_μB_per_formula_unit": 0.0}, "structure": {"cell": {"a": 6.106, "b": 12.088, "c": 6.826}, "sites": [["Ru", "4c", 0.2786, 0, 0], ["I", "2a", 0, 0, 0.3053], ["I", "4d", 0, 0.1509, 0.8372], ["I", "4e", 0.5, 0.1611, 0.1715], ["Cl", "2b", 0.5, 0, 0.7145]], "relaxed_in": "r²SCAN+rVV10", "starting_structure": "a calculated one from the Open Quantum Materials Database"}, "ground_state": {"method": "r²SCAN+rVV10", "program": "dft", "energy_above_hull_meV_per_atom": 12}, "notes_on_the_results": {"notes": ["No lower state came from starting with parallel or opposed spins. The first, coarse run had moments, which died in the relaxation.", "The ground state's bands, in r²SCAN+rVV10, touch or overlap only slightly, and that functional can close a real gap."]}}